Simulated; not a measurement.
{"material": "amorphous SiO₂/largely crystalline HfO₂ with an oxide layer of 50% Nb and 50% W", "family": "dipole layers between amorphous silica and largely crystalline hafnia", "design": {"dopant": "W", "codopant": "Nb", "share": 50}, "added_cations_1e14_per_cm2": {"Nb": 3.63, "W": 3.63}, "method": "Learned potentials made this structure. NEP89 quenched the two films, and PET-MAD relaxed them, and then, with every mass set to 25 u, melted the middle of the stack at 5000 K, held it at 3200 K for 4.5 ps, cooled it to 1400 K in 9 ps and then to 100 K, and relaxed it. r²SCAN at 500 eV (PAW, Γ point, dipole correction) then relaxed it for up to 12 steps, towards 0.12 eV/Å. Atoms tagged 0 stayed where the potentials put them, and those tagged 2 moved as one body. The undoped stacks' and crystalline oxides' values were calculated beforehand in the DFT code, with the same PAW files. A threshold shift is the vacuum step of a blank, which is the same stack with a layer of HfO₂, less this stack's.", "check_against_measurements": "This method missed its check: for six elements, differences between mean shifts were 0.32 V off, where 0.25 was allowed and predicting no change gives 0.44. That supports a large change's direction, and not its size. The other quantities are unchecked. No measured shift was compared for Nb. No measured shift was compared for W.", "limits": "There is no silicon channel, gate metal or fixed charge, and the layer was put at the interface by hand. The potentials have no explicit long-range electrostatics. PET-MAD's energies favour large dipoles more than r²SCAN's do, so it probably exaggerates differences between layers. The slab's free faces can set its gap. The melt's height is fixed by an assumed volume for each oxide, which the added thickness mostly repeats.", "note": "This is one small glass. Its step scatters from glass to glass by 0.6 to 1.2 V, depending on the layer, so only the mean of many is a prediction. A state's shares are as the DFT code divides it among the atoms, and another division would give other shares.", "zero_of_the_shifts": "The blank only adds HfO₂ to HfO₂, which should shift nothing, yet its vacuum step lies 0.26 ± 0.05 V from that of the stack with no layer, for an unknown cause. So the zero of these shifts is unsure by about that much, and those from the blank were mostly more negative than the measured ones. This layer's mean shift is negative from the blank and positive from the stack with no layer, so the calculation doesn't show which way it moves a threshold.", "threshold_shift_of_all_cells_V": {"mean": -0.251, "standard_error": 0.067, "cells": 125, "mean_from_the_stack_with_no_layer": 0.015}, "r2SCAN": {"vacuum_step_hafnia_less_silica_eV": -0.263, "slab_gap_eV": 2.497, "highest_filled_state_shares": {"O": 0.95, "Si": 0.0, "Hf": 0.05, "W": 0.0, "Nb": 0.0}, "lowest_empty_state_shares": {"O": 0.38, "Si": 0.02, "Hf": 0.0, "W": 0.53, "Nb": 0.07}, "threshold_shift_V": -0.907, "largest_force_left_eV_per_angstrom": 0.096, "dopants": {"Nb": {"effective_coordination_number": 4.28, "oxygen_bond_angstrom": 1.882, "share_of_its_oxygens_on_Si": 0.25, "share_of_its_oxygens_on_Hf": 0.31}, "W": {"effective_coordination_number": 4.76, "oxygen_bond_angstrom": 1.842, "share_of_its_oxygens_on_Si": 0.2, "share_of_its_oxygens_on_Hf": 0.6}}, "Si_O_Si_bridges": 44, "oxygens_on_one_Si": 8, "O_O_bonds": 0}, "structure_from_the_learned_potentials": {"cell_angstrom": [10.5, 10.5, 30.0], "elements": "O O O O O Si Si O O O O O O O Si O O Si O O O Si Si Si Si O O Si O O O Si O Si O O O O O O O Si O O O Si O Si O O Si Si O O Si O Si O O Si Si O O O Si O Si O O Si O Si Hf Hf Hf Hf Hf O O O O Hf O O Hf O Hf Hf Hf O O O O Hf O Hf O O O O O O O O O O O O O O O Hf Hf O Hf O Hf O O O Hf O Hf O O O O Hf O Hf O Hf Hf Hf O O O O O O O O O Hf O W O O O O O O O O O W O O O O W Nb O Nb Nb O W O Nb O O O O O", "tags": "111011110011111000011110100010110000011011011000010000010010110001100001212121212122212122111222111222212211211212212212111122111111212212212211111111111111111111111111111111", "positions_angstrom": [[3.53, 8.662, 12.542], [2.25, 7.462, 10.204], [2.1, 4.846, 9.953], [6.349, 4.383, 5.624], [7.076, 8.849, 9.337], [4.914, 7.798, 12.78], [1.745, 6.13, 10.912], [5.203, 6.799, 11.487], [3.03, 7.819, 5.977], [0.044, 4.913, 8.355], [10.348, 0.2, 9.96], [6.965, 4.765, 11.036], [9.03, 2.665, 14.59], [7.844, 7.132, 11.225], [2.615, 9.815, 11.869], [4.617, 9.996, 6.145], [5.6, 1.878, 5.631], [1.66, 4.864, 8.411], [2.139, 3.711, 7.379], [2.558, 5.837, 12.301], [9.25, 7.33, 16.93], [7.672, 3.363, 10.665], [2.457, 8.743, 9.247], [7.954, 4.515, 5.889], [6.509, 6.256, 10.722], [3.749, 8.804, 8.326], [10.024, 2.492, 7.31], [2.183, 3.877, 5.758], [6.575, 2.573, 9.815], [4.959, 3.397, 7.704], [0.999, 9.552, 12.11], [9.442, 2.521, 13.057], [3.728, 3.622, 5.328], [8.817, 10.15, 6.025], [9.662, 0.844, 5.293], [1.021, 2.878, 5.163], [1.15, 9.013, 8.324], [8.172, 2.759, 12.07], [6.351, 6.424, 9.117], [2.187, 6.271, 7.816], [0.165, 6.157, 11.297], [3.757, 2.133, 11.616], [5.723, 0.973, 8.104], [9.565, 8.283, 9.613], [2.758, 9.935, 10.267], [6.803, 7.678, 8.176], [1.872, 5.429, 5.35], [10.202, 9.527, 8.807], [5.679, 7.827, 7.007], [3.094, 0.799, 12.273], [5.149, 3.364, 6.076], [10.038, 2.383, 5.683], [9.385, 9.998, 7.526], [8.171, 4.303, 7.504], [5.798, 0.552, 6.521], [4.019, 2.188, 9.988], [9.48, 3.697, 8.252], [8.848, 3.365, 5.143], [10.084, 1.114, 12.579], [4.233, 8.568, 6.812], [8.221, 8.528, 10.474], [9.028, 3.353, 9.756], [7.244, 10.468, 6.142], [8.555, 5.945, 5.372], [9.135, 7.288, 6.092], [0.222, 3.558, 12.852], [5.268, 2.308, 8.915], [8.223, 7.359, 7.45], [0.26, 7.228, 6.269], [1.817, 6.752, 6.305], [8.934, 8.699, 5.29], [10.199, 10.39, 11.565], [0.865, 1.381, 24.421], [4.792, 5.055, 20.657], [3.459, 3.132, 23.336], [7.992, 3.227, 19.31], [8.707, 6.631, 23.313], [9.053, 3.247, 21.038], [2.343, 4.88, 23.041], [5.979, 6.935, 20.545], [7.588, 4.882, 23.028], [0.252, 4.619, 20.647], [4.83, 3.136, 24.81], [7.272, 10.126, 24.846], [6.124, 1.38, 24.432], [6.719, 8.347, 15.368], [3.46, 6.633, 23.333], [7.576, 6.566, 19.485], [8.705, 10.131, 23.312], [2.016, 3.129, 24.857], [4.537, 5.215, 16.409], [1.863, 6.322, 16.816], [9.8, 4.71, 16.135], [6.124, 4.881, 24.43], [10.074, 3.131, 24.788], [0.869, 4.879, 24.423], [1.142, 2.914, 21.005], [2.472, 4.186, 14.871], [3.477, 8.419, 19.128], [4.869, 1.388, 22.851], [4.87, 8.382, 22.849], [7.273, 6.632, 24.844], [2.015, 6.632, 24.85], [4.068, 7.92, 16.535], [7.589, 8.381, 23.025], [10.116, 1.385, 22.831], [4.139, 3.128, 21.138], [7.876, 3.278, 17.26], [10.117, 8.385, 22.833], [9.143, 5.123, 19.06], [3.627, 6.618, 21.269], [6.126, 8.379, 24.428], [10.46, 8.107, 20.642], [7.272, 3.132, 24.846], [0.868, 8.382, 24.421], [6.096, 9.9, 20.45], [3.458, 10.134, 23.332], [4.828, 10.134, 24.804], [3.696, 10.198, 21.268], [2.014, 10.132, 24.854], [2.84, 4.615, 17.373], [8.78, 6.867, 21.096], [4.821, 1.293, 20.756], [0.796, 9.941, 20.728], [10.075, 6.632, 24.787], [4.829, 6.633, 24.809], [1.138, 4.584, 18.668], [4.546, 8.365, 20.746], [0.92, 6.45, 21.009], [10.476, 5.952, 17.577], [3.862, 4.891, 18.968], [2.359, 8.175, 17.628], [8.706, 3.132, 23.313], [0.029, 1.248, 20.748], [2.341, 1.384, 23.038], [10.117, 4.88, 22.835], [9.02, 1.32, 19.232], [2.344, 8.385, 23.04], [4.867, 4.886, 22.85], [6.648, 4.644, 19.782], [10.073, 10.137, 24.786], [7.588, 1.381, 23.035], [6.191, 8.783, 12.848], [7.903, 8.696, 17.022], [7.203, 5.579, 15.819], [2.511, 1.122, 17.845], [2.77, 3.283, 12.219], [8.761, 10.307, 21.193], [4.87, 6.877, 14.11], [6.524, 3.279, 14.902], [2.178, 10.105, 16.93], [1.114, 1.385, 18.827], [8.493, 5.1, 13.609], [8.398, 8.686, 19.216], [0.635, 5.885, 13.957], [1.793, 4.446, 13.323], [2.667, 2.599, 16.877], [8.71, 9.809, 15.516], [8.698, 9.624, 11.613], [6.573, 7.243, 17.751], [8.131, 4.079, 15.646], [5.913, 1.77, 14.012], [7.337, 0.585, 13.623], [5.376, 6.779, 15.988], [9.622, 6.312, 12.967], [6.667, 1.759, 19.977], [7.669, 10.467, 19.639], [3.958, 1.071, 18.875], [7.738, 9.277, 14.024], [7.177, 10.441, 17.897], [0.644, 7.748, 18.686], [9.118, 7.984, 13.565], [5.182, 2.338, 12.329], [4.761, 0.982, 15.029]]}, "structure_after_r2SCAN": {"cell_angstrom": [10.5, 10.5, 30.0], "elements": "O O O O O Si Si O O O O O O O Si O O Si O O O Si Si Si Si O O Si O O O Si O Si O O O O O O O Si O O O Si O Si O O Si Si O O Si O Si O O Si Si O O O Si O Si O O Si O Si Hf Hf Hf Hf Hf O O O O Hf O O Hf O Hf Hf Hf O O O O Hf O Hf O O O O O O O O O O O O O O O Hf Hf O Hf O Hf O O O Hf O Hf O O O O Hf O Hf O Hf Hf Hf O O O O O O O O O Hf O W O O O O O O O O O W O O O O W Nb O Nb Nb O W O Nb O O O O O", "tags": "111011110011111000011110100010110000011011011000010000010010110001100001212121212122212122111222111222212211211212212212111122111111212212212211111111111111111111111111111111", "positions_angstrom": [[3.534, 8.652, 12.521], [2.243, 7.458, 10.192], [2.101, 4.844, 9.946], [6.349, 4.383, 5.624], [7.075, 8.852, 9.33], [4.909, 7.775, 12.781], [1.734, 6.128, 10.902], [5.207, 6.765, 11.496], [3.03, 7.819, 5.977], [0.044, 4.913, 8.355], [10.345, 0.199, 9.964], [6.993, 4.762, 11.009], [8.986, 2.676, 14.615], [7.847, 7.13, 11.207], [2.614, 9.814, 11.873], [4.617, 9.996, 6.145], [5.6, 1.878, 5.631], [1.66, 4.864, 8.411], [2.139, 3.711, 7.379], [2.554, 5.848, 12.285], [9.125, 7.374, 16.983], [7.679, 3.348, 10.662], [2.455, 8.744, 9.249], [7.954, 4.515, 5.889], [6.514, 6.248, 10.719], [3.749, 8.804, 8.326], [10.024, 2.492, 7.31], [2.183, 3.877, 5.758], [6.575, 2.568, 9.81], [4.959, 3.397, 7.704], [0.995, 9.566, 12.119], [9.41, 2.52, 13.086], [3.728, 3.622, 5.328], [8.817, 10.15, 6.025], [9.662, 0.844, 5.293], [1.021, 2.878, 5.163], [1.15, 9.013, 8.324], [8.155, 2.74, 12.07], [6.343, 6.43, 9.114], [2.187, 6.271, 7.816], [0.159, 6.149, 11.291], [3.737, 2.147, 11.612], [5.723, 0.973, 8.104], [9.562, 8.281, 9.606], [2.743, 9.935, 10.269], [6.803, 7.678, 8.176], [1.872, 5.429, 5.35], [10.202, 9.527, 8.807], [5.679, 7.827, 7.007], [3.105, 0.796, 12.266], [5.149, 3.364, 6.076], [10.038, 2.383, 5.683], [9.385, 9.998, 7.526], [8.171, 4.303, 7.504], [5.798, 0.552, 6.521], [4.017, 2.179, 9.981], [9.48, 3.697, 8.252], [8.848, 3.365, 5.143], [10.051, 1.104, 12.606], [4.233, 8.568, 6.812], [8.22, 8.531, 10.469], [9.034, 3.332, 9.751], [7.244, 10.468, 6.142], [8.555, 5.945, 5.372], [9.135, 7.288, 6.092], [0.184, 3.549, 12.853], [5.265, 2.306, 8.918], [8.223, 7.359, 7.45], [0.26, 7.228, 6.269], [1.817, 6.752, 6.305], [8.934, 8.699, 5.29], [10.19, 10.397, 11.574], [0.782, 1.507, 24.444], [4.73, 5.185, 20.699], [3.377, 3.257, 23.359], [7.912, 3.34, 19.338], [8.625, 6.757, 23.336], [8.965, 3.355, 21.068], [2.26, 5.006, 23.063], [5.904, 7.065, 20.543], [7.505, 5.008, 23.051], [0.152, 4.759, 20.694], [4.748, 3.261, 24.832], [7.19, 10.251, 24.869], [6.042, 1.505, 24.455], [6.631, 8.428, 15.386], [3.378, 6.759, 23.356], [7.499, 6.661, 19.504], [8.623, 10.257, 23.335], [1.934, 3.255, 24.88], [4.47, 5.261, 16.445], [1.796, 6.388, 16.827], [9.748, 4.782, 16.14], [6.042, 5.007, 24.452], [9.992, 3.257, 24.811], [0.786, 5.004, 24.446], [1.047, 3.055, 21.043], [2.484, 4.172, 14.799], [3.409, 8.557, 19.122], [4.787, 1.513, 22.874], [4.787, 8.507, 22.872], [7.191, 6.757, 24.867], [1.933, 6.757, 24.873], [3.993, 7.963, 16.527], [7.506, 8.506, 23.048], [10.034, 1.51, 22.854], [4.071, 3.248, 21.154], [7.817, 3.37, 17.286], [10.035, 8.511, 22.856], [9.074, 5.215, 19.081], [3.56, 6.749, 21.289], [6.044, 8.504, 24.451], [10.377, 8.23, 20.651], [7.19, 3.258, 24.869], [0.786, 8.508, 24.443], [6.012, 10.016, 20.43], [3.375, 10.26, 23.355], [4.746, 10.26, 24.827], [3.623, 10.324, 21.288], [1.932, 10.258, 24.876], [2.768, 4.707, 17.447], [8.707, 6.964, 21.107], [4.747, 1.417, 20.778], [0.707, 10.066, 20.77], [9.993, 6.758, 24.81], [4.746, 6.759, 24.832], [1.069, 4.694, 18.714], [4.464, 8.494, 20.762], [0.847, 6.592, 21.034], [10.409, 6.041, 17.599], [3.795, 5.038, 19.013], [2.3, 8.264, 17.63], [8.623, 3.258, 23.336], [-0.05, 1.38, 20.779], [2.259, 1.509, 23.061], [10.034, 5.005, 22.858], [8.948, 1.432, 19.239], [2.261, 8.511, 23.062], [4.785, 5.012, 22.873], [6.578, 4.76, 19.819], [9.99, 10.263, 24.809], [7.506, 1.506, 23.058], [6.192, 8.755, 12.821], [7.818, 8.782, 17.035], [7.148, 5.628, 15.79], [2.444, 1.219, 17.87], [2.702, 3.278, 12.151], [8.663, 10.422, 21.207], [4.842, 6.88, 14.119], [6.487, 3.298, 14.926], [2.106, 10.194, 16.957], [1.079, 1.467, 18.898], [8.465, 5.101, 13.585], [8.329, 8.801, 19.226], [0.62, 5.889, 13.941], [1.762, 4.453, 13.284], [2.554, 2.707, 16.907], [8.686, 9.817, 15.518], [8.695, 9.625, 11.6], [6.485, 7.31, 17.75], [8.089, 4.133, 15.658], [5.877, 1.809, 14.016], [7.281, 0.59, 13.617], [5.32, 6.818, 16.021], [9.594, 6.318, 12.961], [6.597, 1.872, 19.998], [7.597, 10.585, 19.643], [3.905, 1.2, 18.885], [7.686, 9.289, 14.04], [7.113, 10.548, 17.897], [0.576, 7.839, 18.686], [9.074, 7.976, 13.568], [5.15, 2.399, 12.334], [4.703, 1.034, 15.011]]}, "run_times": ["melt and quench of 2 cells with the learned potential PET-MAD, 64 runs (174 atoms): 2,181 to 5,642 s each on 4 vCPUs (AMD EPYC, Intel Xeon).", "r²SCAN relaxation, 128 runs (174 atoms): 111 to 949 s each on 16 vCPUs (AMD EPYC, Intel Xeon).", "HSE06 single point, 4 runs (174 atoms): 442 to 530 s each on 16 vCPUs (AMD EPYC)."]}